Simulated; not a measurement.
{"what": "The passage of one Na atom through monolayer h-BN with a single B vacancy, at 4% biaxial tension.", "series": ["Metals through monolayer h-BN with a single B vacancy, at 4% biaxial tension (the metal changes)", "Na through monolayer h-BN with a single B vacancy, under biaxial tension (the strain changes)"], "method": "Plane-wave PAW DFT in our DFT code, with a smooth cutoff about 510 eV, Gaussian smearing of 0.01 eV, a dipole correction and a search for lower electronic states at each minimum and top. Structures, and every value that names no other method, are from r²SCAN+rVV10 on Γ alone, at its own lattice constant. The values of HSE06+rVV10, rev-vdW-DF2, RPBE are single points at those structures, and not their own minima or saddles. HSE06's rVV10 has our DFT code's own fitted damping. RPBE has no dispersion. The periodic cell is neutral, with one guest, and the sheet free-standing, with no substrate, metal film or field. Energies are static, with no zero-point or thermal terms, and with collinear spin and no spin–orbit coupling.", "search": "The learned potential PET-MAD-S 1.6 proposed the structures: it dropped the atom on up to ten spots of each face (or of one, where they're alike) and put it at 16 random places in the sheet, all within 2.3 Å of the defect's middle, and relaxed 6 ways through, of which 1 had its minima relaxed in DFT. The minima and tops given here were then relaxed in r²SCAN+rVV10, with every atom free and the cell fixed, the tops by a climbing elastic band. The atom was also dropped into the widest channel in r²SCAN+rVV10 itself. The path is the lowest over all those hops, which may be joined through copies by symmetry. Hops that looked far lower than the highest weren't climbed. No path was tried on which the atom stays behind in place of one of the sheet's, so a lower route may exist.", "lab_check": "The barriers are unchecked, as we found no measured one for a metal's passage through a known opening. Against related measurements, mostly on supported sheets or bulk crystals, r²SCAN+rVV10 missed two of our marks. Taking a top under the free atom's energy plus 0.3 eV as passable, it gave 4 of 5 reported outcomes (3 of them inferred with DFT's help), but not the only one that was blocked, Au at bilayer silica. For K on graphene it gave a binding 46% (0.46 eV) stronger, and a height just over 7% lower, than those on graphite, against marks of 25% and 7%. It met our marks on 6 bond lengths in graphene's holes (1.2% off on average; 4 are EXAFS fits of N-doped carbon powders) and on adatoms' sites and magnetism (5 of 6 right, but not Co's site).", "known_errors": "The search can miss a lower path or minimum. A second one, with other random starts and twice the effort, moved 5 of 58 random cases' barriers by over 0.1 eV: one down by 0.4 eV (53%), and four up by 8 to 14%. Another learned potential led DFT to a barrier over 0.1 eV lower in 2 of 27 (by 4 to 5%), and to such a deeper minimum in 1 of 28 (by 7% of its binding). Cells about twice as large moved 10 barriers by 0.05 eV on average (1.5% of their mean, but 45% of the smallest), and their binding energies by up to 7%, though the cases that depend most on the k-mesh weren't among them. In 4 cases VASP, on the same structures, differed by up to 0.02 eV in the barrier (at most 8%) and up to 0.13 eV in the binding energy (29% of that one).", "definitions": "A minimum counts if the guest has pulled none of the sheet's atoms from its place and lies within 3.1 Å of the defect's axis, or else only where no other was found. A landing is the lowest such one that an atom dropped from that side relaxed into, which can lie within the sheet, or at which the proposed paths stopped at over 0.5 Å from the middle on that side, if the way from there has the same top. A barrier is the path's top over that landing, so it leaves out the energy to get away again afterwards. The binding energy is the free atom's and the empty sheet's, less that of the deepest minimum that counts, which needn't lie on the path. A height is over the sheet's middle plane, as that lies about the atom. The solid metal is bcc Na.", "empty_sheet": {"cell": "N36B35", "unstrained_lattice_constant_A": 2.499, "faces_are_alike": true, "widest_straight_channel_radius_to_the_nuclei_A": 1.78, "buckling_A": 0.0, "cell_moment_muB": {"r²SCAN+rVV10": 1.0, "HSE06+rVV10": 1.0, "rev-vdW-DF2": 1.0, "RPBE": 1.0}, "highest_filled_and_lowest_empty_level_from_the_upper_vacuum_eV": {"r²SCAN+rVV10": [-6.18, -4.76], "HSE06+rVV10": [-6.73, -4.4]}, "about": "This is the lowest form that was found from starts near the plain cut. One whose atoms have hopped to other sites could be lower.", "largest_move_as_the_opening_relaxed_A": 0.3}, "free_atom_moment_muB": {"r²SCAN+rVV10": 1.0, "HSE06+rVV10": 1.0, "rev-vdW-DF2": 1.0, "RPBE": 1.0}, "outcome": "In r²SCAN+rVV10 the opening holds the atom 3.9 eV more tightly than the perfect sheet does, so getting away costs more than passing.", "energies": {"barrier_from_above_eV": {"r²SCAN+rVV10": 2.28, "HSE06+rVV10": 2.27, "rev-vdW-DF2": 2.29, "RPBE": 2.49}, "binding_energy_eV": {"r²SCAN+rVV10": 4.01, "HSE06+rVV10": 3.86, "rev-vdW-DF2": 4.12, "RPBE": 3.73}, "top_over_the_free_atom_eV": {"r²SCAN+rVV10": -1.74, "HSE06+rVV10": -1.58, "rev-vdW-DF2": -1.82, "RPBE": -1.24}, "deepest_minimum_over_the_solid_metal_eV": {"r²SCAN+rVV10": -2.88}, "top_over_the_solid_metal_eV": {"r²SCAN+rVV10": -0.6}, "deepest_minimum_over_an_adatom_on_the_perfect_sheet_eV": {"r²SCAN+rVV10": -3.87, "HSE06+rVV10": -3.72, "rev-vdW-DF2": -3.96, "RPBE": -3.76}, "top_over_an_adatom_on_the_perfect_sheet_eV": {"r²SCAN+rVV10": -1.59, "HSE06+rVV10": -1.44, "rev-vdW-DF2": -1.67, "RPBE": -1.27}}, "agreement": {"barrier_from_above": "The 4 functionals span 0.22 eV (10% of r²SCAN+rVV10's value), and agree on the sign.", "binding_energy": "The 4 functionals span 0.39 eV (10% of r²SCAN+rVV10's value), and agree on the sign.", "top_over_the_free_atom": "The 4 functionals span 0.58 eV (33% of r²SCAN+rVV10's value), and agree on the sign."}, "rates": {"about": "log₁₀ of the passages a second of an atom at the upper landing, by Arrhenius's law with an assumed, and not calculated, attempt frequency of 10¹³ per second. It leaves out getting away on the far side, and the atom's leaving by easier ways.", "at_100_C": {"r²SCAN+rVV10": -17.8, "HSE06+rVV10": -17.7, "rev-vdW-DF2": -17.9, "RPBE": -20.6, "spread_in_decades": 3.0}, "at_400_C": {"r²SCAN+rVV10": -4.1, "HSE06+rVV10": -4.0, "rev-vdW-DF2": -4.1, "RPBE": -5.6, "spread_in_decades": 1.6}}, "landing_from_above": {"height_A": 1.66, "nearest_neighbours_A": {"N": [2.34, 2.34, 2.34]}, "guest_hirshfeld_moment_muB": 0.01, "guest_bader_charge_e": 0.89, "largest_move_of_a_sheet_atom_A": 0.15, "cell_moment_muB": {"r²SCAN+rVV10": 2.0, "HSE06+rVV10": 2.0, "rev-vdW-DF2": 2.0, "RPBE": 2.0}, "highest_filled_and_lowest_empty_level_from_the_upper_vacuum_eV": {"r²SCAN+rVV10": [-5.44, -4.02], "HSE06+rVV10": [-5.78, -3.73]}}, "top_of_the_path": {"height_A": 0.0, "nearest_neighbours_A": {"N": [1.96, 1.96, 1.97], "B": [2.66, 2.66]}, "guest_hirshfeld_moment_muB": 0.07, "guest_bader_charge_e": 0.82, "largest_move_of_a_sheet_atom_A": 0.44, "cell_moment_muB": {"r²SCAN+rVV10": 2.0, "HSE06+rVV10": 2.0, "rev-vdW-DF2": 2.0, "RPBE": 2.0}, "highest_filled_and_lowest_empty_level_from_the_upper_vacuum_eV": {"r²SCAN+rVV10": [-5.71, -4.83], "HSE06+rVV10": [-5.95, -4.62]}, "energy_of_bending_the_sheet_alone_eV": 0.63}, "path": {"about": "From above to below, in r²SCAN+rVV10. Energies count from the landing from above, and the images' include the smearing's entropy.", "steps": [{"minimum_eV": 0.0, "height_A": 1.66, "nearest_neighbours_A": {"N": [2.34, 2.34, 2.34]}}, {"hop": "climbed", "top_eV": 2.28, "images_height_A": [1.66, 1.14, 0.0, -0.71, -1.4, -1.66], "images_eV": [0.0, 0.57, 2.28, 1.41, 0.22, 0.0], "images_cell_moment_muB": [2.0, 2.0, 2.0, 2.0, 2.0, 2.0]}, {"minimum_eV": 0.0, "height_A": -1.66, "nearest_neighbours_A": {"N": [2.34, 2.34, 2.34]}}], "crosses_this_far_from_the_axis_A": 0.1}, "structures": {"about": "Cartesian positions in Å, from r²SCAN+rVV10, of the guest and of 24 of the sheet's atoms about its way.", "cell": [[15.596, 0.0, 0.0], [-7.798, 13.507, 0.0], [0.0, 0.0, 14.0]], "empty": ["N 1.55 -0.91 0.00", "B -1.35 2.31 0.00", "N -0.01 1.80 0.00", "N -1.32 3.81 0.00", "B 1.33 -2.32 0.00", "N 2.64 -3.05 0.00", "B 2.66 0.01 0.00", "N 3.95 -0.76 0.00", "B 1.34 2.30 0.00", "N 2.62 1.51 0.00", "B 0.00 4.53 0.00", "N 1.31 3.80 0.00", "B 3.93 -2.27 0.00", "B 3.91 2.26 0.00", "N -3.95 -0.76 0.00", "B -3.92 -2.26 0.00", "N -2.63 -3.04 0.00", "B -2.66 0.02 0.00", "N -1.54 -0.89 0.00", "B -3.92 2.26 0.00", "N -2.62 1.52 0.00", "B 0.00 -4.52 0.00", "B -1.32 -2.31 0.00", "N 0.00 -3.03 0.00"], "landing_from_above": ["Na 0.00 0.00 1.71", "N 1.49 -0.86 0.13", "B -1.32 2.29 0.02", "N 0.00 1.72 0.13", "N -1.32 3.80 0.00", "B 1.33 -2.29 0.02", "N 2.63 -3.04 0.00", "B 2.65 -0.01 0.02", "N 3.95 -0.76 0.00", "B 1.32 2.29 0.02", "N 2.61 1.51 0.01", "B 0.00 4.53 -0.01", "N 1.32 3.80 0.00", "B 3.92 -2.26 -0.01", "B 3.91 2.26 0.00", "N -3.95 -0.76 0.00", "B -3.92 -2.26 -0.01", "N -2.63 -3.04 0.00", "B -2.65 -0.01 0.02", "N -1.49 -0.86 0.13", "B -3.91 2.26 -0.01", "N -2.61 1.51 0.01", "B 0.00 -4.51 0.00", "B -1.33 -2.29 0.02", "N 0.00 -3.02 0.01"], "top_of_the_path": ["Na 0.01 -0.07 0.00", "N 1.70 -0.98 -0.40", "B -1.33 2.36 0.05", "N 0.00 1.90 0.03", "N -1.33 3.85 0.03", "B 1.39 -2.34 -0.12", "N 2.67 -3.08 -0.01", "B 2.73 -0.02 -0.16", "N 4.01 -0.77 -0.03", "B 1.33 2.36 -0.03", "N 2.62 1.51 -0.08", "B 0.00 4.56 0.00", "N 1.33 3.85 -0.02", "B 3.96 -2.28 -0.02", "B 3.92 2.26 -0.04", "N -4.01 -0.77 0.03", "B -3.96 -2.28 0.01", "N -2.67 -3.08 0.01", "B -2.73 -0.02 0.15", "N -1.70 -0.98 0.39", "B -3.92 2.26 0.04", "N -2.62 1.51 0.08", "B 0.00 -4.51 0.00", "B -1.39 -2.34 0.11", "N 0.00 -3.01 0.00"]}, "run_times": ["relaxation with r²SCAN+rVV10 in our DFT code (2 atoms): 4 s on 8 vCPUs (AMD EPYC).", "starting structures, relaxed by the learned potential PET-MAD-S 1.6 (71 atoms): 55 s on 4 vCPUs (AMD EPYC).", "r²SCAN+rVV10 relaxations in our DFT code, with searches for lower electronic states, 17 runs (71 to 72 atoms): 129 to 443 s each on 16 vCPUs (AMD EPYC, Intel Xeon).", "a search for resting places and paths, by the learned potential PET-MAD-S 1.6 (72 atoms): 207 s on 8 vCPUs (Intel Xeon).", "r²SCAN+rVV10 climbing elastic band in our DFT code, with a search for lower electronic states at its top (72 atoms): 1,075 s on 16 vCPUs (Intel Xeon).", "single points in our DFT code, with searches for lower electronic states, by r²SCAN+rVV10, rev-vdW-DF2, RPBE, 4 runs (1 to 72 atoms): 56 to 512 s each on 16 vCPUs (AMD EPYC, Intel Xeon).", "HSE06+rVV10 single point in our DFT code, started from r²SCAN+rVV10's, with searches for lower electronic states, 2 runs (72 atoms): 25 to 45 s each on one H100.", "single points in our DFT code, with searches for lower electronic states, by r²SCAN+rVV10 (71 atoms): 45 s on 16 vCPUs (AMD EPYC).", "HSE06+rVV10 single point in our DFT code, started from r²SCAN+rVV10's, with searches for lower electronic states, 2 runs (1 to 71 atoms): 15 to 28 s each on one H200.", "r²SCAN+rVV10 relaxation of the solid metal in our DFT code (1 atoms): 18 s on 8 vCPUs (AMD EPYC)."]}